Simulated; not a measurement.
{"formula": "Ca2MgGeN", "space_group": "P4/mmm", "property": "electric field gradients and quadrupole couplings", "method": {"name": "r²SCAN", "program": "dft", "known_error": "In our tests on 74 crystals, 83 quadrupole couplings of various elements lay typically 10% from the measured ones, and within 25% four times in five, though small ones can be far off."}, "notes": ["The gradients are for atoms at rest. Vzz is the tensor's principal value of largest size. A coupling is the size of eQVzz/h, for the isotope's tabulated quadrupole moment Q (Stone, IAEA, INDC(NDS)-0833, 2021)."], "caution": "Some of these results are doubtful; see the notes after them.", "values": {"sites": {"Ca": {"Vzz_1e21_V_per_m2": -6.37, "asymmetry": 0.08, "isotope": "43Ca", "quadrupole_coupling_size_MHz": 6.29, "highest_NQR_line_MHz": 1.35}, "Mg": {"Vzz_1e21_V_per_m2": -6.33, "asymmetry": 0.0, "isotope": "25Mg", "quadrupole_coupling_size_MHz": 30.5, "highest_NQR_line_MHz": 9.14}, "Ge": {"Vzz_1e21_V_per_m2": 11.9, "asymmetry": 0.0, "isotope": "73Ge", "quadrupole_coupling_size_MHz": 56.4, "highest_NQR_line_MHz": 9.41}, "N": {"Vzz_1e21_V_per_m2": 1.45, "asymmetry": 0.0, "Vzz_axis": "along c (towards a neighbouring Mg)", "isotope": "14N", "quadrupole_coupling_size_MHz": 0.717, "highest_NQR_line_MHz": 0.538}}}, "structure": {"cell": {"a": 4.927, "c": 4.068}, "sites": [["Ca", "2e", 0, 0.5, 0.5], ["Mg", "1a", 0, 0, 0], ["Ge", "1c", 0.5, 0.5, 0], ["N", "1b", 0, 0, 0.5]], "relaxed_in": "r²SCAN", "starting_structure": "a calculated one from the Alexandria database"}, "ground_state": {"method": "r²SCAN", "program": "dft", "energy_above_hull_meV_per_atom": 79, "magnetic_order": "none"}, "notes_on_the_results": {"notes": ["By Löwdin's projections, N's p orbital along the axis of Vzz holds 1.53 electrons, and the two across it 1.55 each on average. These counts move charge from anions to cations, so they compare only between sites with like neighbours, and to about 0.03 electron. In our tests an imbalance of under 0.2 electron followed the gradient poorly.", "At Ca, Mg and Ge, a coarser mesh of k-points may change the gradient by up to a quarter, or by 0.04 × 10²¹ V/m² where it is small."]}, "run_times": {"this_property": ["r²SCAN single point with electric field gradients, 2 runs (5 atoms): 12 s (1,782 k-points) and 16 s (3,920 k-points) on 4 vCPUs (AMD EPYC).", "r²SCAN single point (5 atoms, 864 k-points, spin-polarised): 30 s on 4 vCPUs (AMD EPYC).", "Together these used 3.9 vCPU-minutes."]}}